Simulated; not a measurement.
{"material": "amorphous Si₀.₇P₀.₃O₂.₁₅ on GaN", "family": "amorphous insulators on GaN and silicon carbide", "design": {"channel": "GaN", "host": "Si", "guest": "P", "share": 0.3, "nitrogen": 0}, "what": "one periodic stack of amorphous Si₀.₇P₀.₃O₂.₁₅ and GaN(0001), with two interfaces", "formula": "Ga120H18N120O95P12Si28", "method": "Quenched from the melt with the learned potential PET-MAD, and partly relaxed in r²SCAN with the channel's inner planes held. The barriers use this stack's line-up, HSE06 edges for the channel, and dielectric-dependent PBE0 edges for the vibrating glass. The channel is two mirrored halves, whose backs are capped with hydrogen and face each other across a gap.", "check_against_measurements": {"summary": "Barriers for holes were compared with 18 photoemission values from three groups, mostly of simple oxides on GaN. A change of insulator within one group's values was 0.63 eV off, against 1.03 eV for predicting no change, but among the metal oxides alone it was hardly better than predicting no change. Barriers for electrons failed the same check (1.6 eV off, no better than no change), and oxynitrides, the interface's own dipole and the other properties are unchecked.", "properties": {"barrier for holes": {"bar": "missed, with an error in a change of 0.63 eV, where 0.5 was allowed and predicting no change gives 1.03", "least_change_taken_as_resolved": "0.65 eV"}}, "failed": {"barrier for electrons": "an error in a change of 1.63 eV, against a bar of 0.50 and 1.60 for predicting no change"}}, "known_limit": "Against 12 measured cases on GaN and SiC, ten of this method's conduction edges were within about 0.8 eV, as often high as low. MgO's was about 3 eV too low, and that of an oxide of Al and Ti 1.5 eV too high. So a change in the barrier for electrons between insulators was no better than predicting none.", "caveats": ["By our own rule, a cell is partly crystallised if its cations' strongest Bragg peak is over half a perfect crystal's. Glassy ones have 0.15 to 0.4 of it, and some lie between.", "The hybrid's gaps of these glasses can miss those of real films by about 2 eV either way. Silica's is 9.9 eV against a measured 8.9 (Afanas'ev and Stesmans, 2000), and MgO's barriers on GaN are 2.3 eV for holes and 0.1 for electrons, against a measured 1.2 and 2.8 (Supardan and colleagues, 2019)."], "against_photoemission": "This very pair wasn't compared. In the check's SiO₂ on GaN, the barrier for holes is within 0.1 eV of the median of 2 series of measurements (whose values span 1.2 eV). This design may miss by another amount.", "quench_ps": 13.8, "partly_crystallised": false, "strongest_bragg_peak_of_the_cations": 0.202, "barriers_ev": {"electrons": 4.746, "holes": 1.464}, "r2scan_gap_at_one_k_point_ev": 2.125, "largest_force_left_ev_angstrom": 0.058, "structure_from_learned_potential": {"lattice_angstrom": [[9.567, 5.524, 0.0], [-9.567, 5.524, 0.0], [0.0, 0.0, 49.91]], "sites_fractional": [["Ga", 0.0051, 0.5017, 0.5617], ["Ga", 0.1666, 0.8323, 0.5619], ["Ga", 0.9937, 0.9991, 0.5649], ["Ga", 0.1668, 0.3359, 0.563], ["Ga", 0.3316, 0.665, 0.5583], ["Ga", 0.3433, 0.1675, 0.5662], ["Ga", 0.4929, 0.4907, 0.5636], ["Ga", 0.6663, 0.8315, 0.5598], ["Ga", 0.5003, 0.9954, 0.5578], ["Ga", 0.6693, 0.3315, 0.5624], ["Ga", 0.8245, 0.6532, 0.564], ["Ga", 0.8315, 0.1652, 0.5586], ["N", 0.1651, 0.668, 0.5473], ["N", 0.3306, 0.9993, 0.5493], ["N", 0.1695, 0.1634, 0.5534], ["N", 0.3331, 0.4986, 0.5482], ["N", 0.5005, 0.8295, 0.5474], ["N", 0.5021, 0.3296, 0.5499], ["N", 0.6613, 0.6598, 0.5504], ["N", 0.835, 0.9979, 0.5476], ["N", 0.6665, 0.1659, 0.5472], ["N", 0.836, 0.4951, 0.5492], ["N", 0.9936, 0.8293, 0.5527], ["N", 0.0004, 0.3333, 0.549], ["Ga", 0.1659, 0.6668, 0.5092], ["Ga", 0.3321, 0.0006, 0.5102], ["Ga", 0.1676, 0.166, 0.5118], ["Ga", 0.3338, 0.4993, 0.5098], ["Ga", 0.5003, 0.8328, 0.5088], ["Ga", 0.5, 0.3323, 0.5108], ["Ga", 0.6654, 0.6645, 0.5107], ["Ga", 0.8342, 0.9997, 0.5093], ["Ga", 0.6671, 0.1678, 0.509], ["Ga", 0.8337, 0.4989, 0.5103], ["Ga", 0.9984, 0.8326, 0.5114], ["Ga", 0.0009, 0.3344, 0.51], ["N", 0.0, 0.5, 0.4973], ["N", 0.1667, 0.8333, 0.4973], ["N", 0.0, 0.0, 0.4973], ["N", 0.1667, 0.3333, 0.4973], ["N", 0.3333, 0.6667, 0.4973], ["N", 0.3333, 0.1667, 0.4973], ["N", 0.5, 0.5, 0.4973], ["N", 0.6667, 0.8333, 0.4973], ["N", 0.5, 0.0, 0.4973], ["N", 0.6667, 0.3333, 0.4973], ["N", 0.8333, 0.6667, 0.4973], ["N", 0.8333, 0.1667, 0.4973], ["Ga", 0.0, 0.5, 0.4581], ["Ga", 0.1667, 0.8333, 0.4581], ["Ga", 0.0, 0.0, 0.4581], ["Ga", 0.1667, 0.3333, 0.4581], ["Ga", 0.3333, 0.6667, 0.4581], ["Ga", 0.3333, 0.1667, 0.4581], ["Ga", 0.5, 0.5, 0.4581], ["Ga", 0.6667, 0.8333, 0.4581], ["Ga", 0.5, 0.0, 0.4581], ["Ga", 0.6667, 0.3333, 0.4581], ["Ga", 0.8333, 0.6667, 0.4581], ["Ga", 0.8333, 0.1667, 0.4581], ["N", 0.1667, 0.6667, 0.4453], ["N", 0.3333, 1.0, 0.4453], ["N", 0.1667, 0.1667, 0.4453], ["N", 0.3333, 0.5, 0.4453], ["N", 0.5, 0.8333, 0.4453], ["N", 0.5, 0.3333, 0.4453], ["N", 0.6667, 0.6667, 0.4453], ["N", 0.8333, 1.0, 0.4453], ["N", 0.6667, 0.1667, 0.4453], ["N", 0.8333, 0.5, 0.4453], ["N", 0.0, 0.8333, 0.4453], ["N", 1.0, 0.3333, 0.4453], ["Ga", 0.1667, 0.6667, 0.4061], ["Ga", 0.3333, 1.0, 0.4061], ["Ga", 0.1667, 0.1667, 0.4061], ["Ga", 0.3333, 0.5, 0.4061], ["Ga", 0.5, 0.8333, 0.4061], ["Ga", 0.5, 0.3333, 0.4061], ["Ga", 0.6667, 0.6667, 0.4061], ["Ga", 0.8333, 1.0, 0.4061], ["Ga", 0.6667, 0.1667, 0.4061], ["Ga", 0.8333, 0.5, 0.4061], ["Ga", 0.0, 0.8333, 0.4061], ["Ga", 1.0, 0.3333, 0.4061], ["N", 0.0, 0.5, 0.3932], ["N", 0.1667, 0.8333, 0.3932], ["N", 0.0, 0.0, 0.3932], ["N", 0.1667, 0.3333, 0.3932], ["N", 0.3333, 0.6667, 0.3932], ["N", 0.3333, 0.1667, 0.3932], ["N", 0.5, 0.5, 0.3932], ["N", 0.6667, 0.8333, 0.3932], ["N", 0.5, 0.0, 0.3932], ["N", 0.6667, 0.3333, 0.3932], ["N", 0.8333, 0.6667, 0.3932], ["N", 0.8333, 0.1667, 0.3932], ["Ga", 0.0, 0.5, 0.354], ["Ga", 0.1667, 0.8333, 0.354], ["Ga", 0.0, 0.0, 0.354], ["Ga", 0.1667, 0.3333, 0.354], ["Ga", 0.3333, 0.6667, 0.354], ["Ga", 0.3333, 0.1667, 0.354], ["Ga", 0.5, 0.5, 0.354], ["Ga", 0.6667, 0.8333, 0.354], ["Ga", 0.5, 0.0, 0.354], ["Ga", 0.6667, 0.3333, 0.354], ["Ga", 0.8333, 0.6667, 0.354], ["Ga", 0.8333, 0.1667, 0.354], ["N", 0.1667, 0.6667, 0.3412], ["N", 0.3333, 1.0, 0.3412], ["N", 0.1667, 0.1667, 0.3412], ["N", 0.3333, 0.5, 0.3412], ["N", 0.5, 0.8333, 0.3412], ["N", 0.5, 0.3333, 0.3412], ["N", 0.6667, 0.6667, 0.3412], ["N", 0.8333, 1.0, 0.3412], ["N", 0.6667, 0.1667, 0.3412], ["N", 0.8333, 0.5, 0.3412], ["N", 0.0, 0.8333, 0.3412], ["N", 1.0, 0.3333, 0.3412], ["H", 0.3333, 1.0, 0.3208], ["H", 0.1667, 0.1667, 0.3208], ["H", 0.3333, 0.5, 0.3208], ["H", 0.5, 0.8333, 0.3208], ["H", 0.6667, 0.6667, 0.3208], ["H", 0.6667, 0.1667, 0.3208], ["H", 0.8333, 0.5, 0.3208], ["H", 0.0, 0.8333, 0.3208], ["H", 1.0, 0.3333, 0.3208], ["Ga", 0.9954, 0.4926, 0.9987], ["Ga", 0.1622, 0.8296, 0.9996], ["Ga", 0.0068, 0.0036, 0.9995], ["Ga", 0.1665, 0.3334, 0.0017], ["Ga", 0.3357, 0.6662, 0.0073], ["Ga", 0.3347, 0.175, 0.9999], ["Ga", 0.5041, 0.5035, 0.0015], ["Ga", 0.6725, 0.8359, 0.9989], ["Ga", 0.5018, 0.9985, 0.0012], ["Ga", 0.672, 0.3443, 0.9992], ["Ga", 0.8377, 0.6704, 0.0017], ["Ga", 0.8298, 0.1669, 0.9986], ["N", 0.1655, 0.6628, 0.0123], ["N", 0.3322, 0.0007, 0.0102], ["N", 0.169, 0.1695, 0.0141], ["N", 0.3345, 0.4999, 0.0147], ["N", 0.5044, 0.8316, 0.0143], ["N", 0.504, 0.3367, 0.0134], ["N", 0.6696, 0.6694, 0.0128], ["N", 0.8374, 0.0032, 0.0118], ["N", 0.6658, 0.1716, 0.0122], ["N", 0.8397, 0.506, 0.0139], ["N", 0.0044, 0.838, 0.014], ["N", 0.9981, 0.329, 0.0127], ["Ga", 0.1641, 0.6655, 0.0524], ["Ga", 0.3328, 0.0004, 0.0513], ["Ga", 0.1667, 0.1665, 0.0524], ["Ga", 0.3334, 0.4983, 0.0535], ["Ga", 0.5025, 0.8343, 0.0532], ["Ga", 0.5012, 0.3335, 0.0521], ["Ga", 0.6673, 0.6674, 0.052], ["Ga", 0.8347, 0.001, 0.0513], ["Ga", 0.6676, 0.1686, 0.0516], ["Ga", 0.8341, 0.5006, 0.0523], ["Ga", 0.0006, 0.8345, 0.0524], ["Ga", 0.9992, 0.3324, 0.0518], ["N", 0.0, 0.5, 0.0649], ["N", 0.1667, 0.8333, 0.0649], ["N", 0.0, 0.0, 0.0649], ["N", 0.1667, 0.3333, 0.0649], ["N", 0.3333, 0.6667, 0.0649], ["N", 0.3333, 0.1667, 0.0649], ["N", 0.5, 0.5, 0.0649], ["N", 0.6667, 0.8333, 0.0649], ["N", 0.5, 0.0, 0.0649], ["N", 0.6667, 0.3333, 0.0649], ["N", 0.8333, 0.6667, 0.0649], ["N", 0.8333, 0.1667, 0.0649], ["Ga", 0.0, 0.5, 0.1041], ["Ga", 0.1667, 0.8333, 0.1041], ["Ga", 0.0, 0.0, 0.1041], ["Ga", 0.1667, 0.3333, 0.1041], ["Ga", 0.3333, 0.6667, 0.1041], ["Ga", 0.3333, 0.1667, 0.1041], ["Ga", 0.5, 0.5, 0.1041], ["Ga", 0.6667, 0.8333, 0.1041], ["Ga", 0.5, 0.0, 0.1041], ["Ga", 0.6667, 0.3333, 0.1041], ["Ga", 0.8333, 0.6667, 0.1041], ["Ga", 0.8333, 0.1667, 0.1041], ["N", 0.1667, 0.6667, 0.1169], ["N", 0.3333, 1.0, 0.1169], ["N", 0.1667, 0.1667, 0.1169], ["N", 0.3333, 0.5, 0.1169], ["N", 0.5, 0.8333, 0.1169], ["N", 0.5, 0.3333, 0.1169], ["N", 0.6667, 0.6667, 0.1169], ["N", 0.8333, 1.0, 0.1169], ["N", 0.6667, 0.1667, 0.1169], ["N", 0.8333, 0.5, 0.1169], ["N", 0.0, 0.8333, 0.1169], ["N", 1.0, 0.3333, 0.1169], ["Ga", 0.1667, 0.6667, 0.1561], ["Ga", 0.3333, 1.0, 0.1561], ["Ga", 0.1667, 0.1667, 0.1561], ["Ga", 0.3333, 0.5, 0.1561], ["Ga", 0.5, 0.8333, 0.1561], ["Ga", 0.5, 0.3333, 0.1561], ["Ga", 0.6667, 0.6667, 0.1561], ["Ga", 0.8333, 1.0, 0.1561], ["Ga", 0.6667, 0.1667, 0.1561], ["Ga", 0.8333, 0.5, 0.1561], ["Ga", 0.0, 0.8333, 0.1561], ["Ga", 1.0, 0.3333, 0.1561], ["N", 0.0, 0.5, 0.1689], ["N", 0.1667, 0.8333, 0.1689], ["N", 0.0, 0.0, 0.1689], ["N", 0.1667, 0.3333, 0.1689], ["N", 0.3333, 0.6667, 0.1689], ["N", 0.3333, 0.1667, 0.1689], ["N", 0.5, 0.5, 0.1689], ["N", 0.6667, 0.8333, 0.1689], ["N", 0.5, 0.0, 0.1689], ["N", 0.6667, 0.3333, 0.1689], ["N", 0.8333, 0.6667, 0.1689], ["N", 0.8333, 0.1667, 0.1689], ["Ga", 0.0, 0.5, 0.2081], ["Ga", 0.1667, 0.8333, 0.2081], ["Ga", 0.0, 0.0, 0.2081], ["Ga", 0.1667, 0.3333, 0.2081], ["Ga", 0.3333, 0.6667, 0.2081], ["Ga", 0.3333, 0.1667, 0.2081], ["Ga", 0.5, 0.5, 0.2081], ["Ga", 0.6667, 0.8333, 0.2081], ["Ga", 0.5, 0.0, 0.2081], ["Ga", 0.6667, 0.3333, 0.2081], ["Ga", 0.8333, 0.6667, 0.2081], ["Ga", 0.8333, 0.1667, 0.2081], ["N", 0.1667, 0.6667, 0.221], ["N", 0.3333, 1.0, 0.221], ["N", 0.1667, 0.1667, 0.221], ["N", 0.3333, 0.5, 0.221], ["N", 0.5, 0.8333, 0.221], ["N", 0.5, 0.3333, 0.221], ["N", 0.6667, 0.6667, 0.221], ["N", 0.8333, 1.0, 0.221], ["N", 0.6667, 0.1667, 0.221], ["N", 0.8333, 0.5, 0.221], ["N", 0.0, 0.8333, 0.221], ["N", 1.0, 0.3333, 0.221], ["H", 0.3333, 1.0, 0.2414], ["H", 0.1667, 0.1667, 0.2414], ["H", 0.3333, 0.5, 0.2414], ["H", 0.5, 0.8333, 0.2414], ["H", 0.6667, 0.6667, 0.2414], ["H", 0.6667, 0.1667, 0.2414], ["H", 0.8333, 0.5, 0.2414], ["H", 0.0, 0.8333, 0.2414], ["H", 1.0, 0.3333, 0.2414], ["O", 0.89, 0.9827, 0.9281], ["Si", 0.5993, 0.2428, 0.9081], ["O", 0.5621, 0.1079, 0.6378], ["O", 0.0313, 0.8493, 0.9267], ["O", 0.7597, 0.1695, 0.7211], ["O", 0.7755, 0.1275, 0.9628], ["O", 0.3182, 0.6401, 0.8471], ["O", 0.3914, 0.036, 0.7984], ["O", 0.1781, 0.551, 0.7093], ["O", 0.9656, 0.9441, 0.7224], ["O", 0.874, 0.7225, 0.966], ["O", 0.3139, 0.6867, 0.5945], ["Si", 0.2352, 0.2572, 0.6688], ["O", 0.9411, 0.3907, 0.6818], ["O", 0.5304, 0.4468, 0.7408], ["O", 0.709, 0.8357, 0.9632], ["O", 0.8644, 0.8482, 0.6757], ["Si", 0.0602, 0.0268, 0.8223], ["O", 0.6545, 0.9509, 0.9263], ["Si", 0.5132, 0.3485, 0.863], ["Si", 0.5164, 0.0959, 0.777], ["O", 0.5155, 0.0023, 0.5944], ["O", 0.6569, 0.0875, 0.8403], ["Si", 0.6105, 0.9937, 0.6478], ["O", 0.4361, 0.2018, 0.9174], ["O", 0.1039, 0.1637, 0.8025], ["O", 0.2023, 0.3603, 0.9652], ["Si", 0.5343, 0.0994, 0.8551], ["Si", 0.3426, 0.6576, 0.7079], ["Si", 0.0441, 0.0027, 0.9337], ["O", 0.7137, 0.9261, 0.7191], ["Si", 0.808, 0.8636, 0.7343], ["Si", 0.829, 0.4326, 0.9455], ["O", 0.1862, 0.0028, 0.8304], ["O", 0.929, 0.5945, 0.9324], ["P", 0.8874, 0.2333, 0.7427], ["O", 0.2137, 0.6767, 0.6376], ["O", 0.5161, 0.2293, 0.844], ["O", 0.5398, 0.4244, 0.7936], ["O", 0.5529, 0.4847, 0.8448], ["O", 0.7354, 0.9529, 0.8092], ["Si", 0.016, 0.9542, 0.691], ["O", 0.6154, 0.4764, 0.6421], ["O", 0.8737, 0.5947, 0.6822], ["O", 0.1329, 0.1058, 0.6811], ["O", 0.1901, 0.7854, 0.812], ["O", 0.9419, 0.0022, 0.6024], ["O", 0.1891, 0.5498, 0.8021], ["P", 0.8046, 0.0037, 0.6071], ["O", 0.5755, 0.5332, 0.6901], ["O", 0.3841, 0.6803, 0.6771], ["O", 0.9532, 0.5682, 0.7306], ["P", 0.6352, 0.0431, 0.9479], ["O", 0.8711, 0.3472, 0.7588], ["O", 0.6337, 0.0183, 0.6807], ["Si", 0.3214, 0.2364, 0.9066], ["Si", 0.5419, 0.5342, 0.8151], ["O", 0.7652, 0.34, 0.9193], ["O", 0.3672, 0.5512, 0.6333], ["Si", 0.9236, 0.7419, 0.6673], ["O", 0.7, 0.4098, 0.9649], ["O", 0.4916, 0.841, 0.6393], ["O", 0.3531, 0.2859, 0.8757], ["Si", 0.3659, 0.6841, 0.6455], ["O", 0.2678, 0.7369, 0.7645], ["Si", 0.8315, 0.4397, 0.6718], ["O", 0.7605, 0.0134, 0.6366], ["P", 0.2709, 0.5333, 0.8265], ["O", 0.3679, 0.8065, 0.7194], ["O", 0.6655, 0.689, 0.8078], ["O", 0.535, 0.2328, 0.762], ["O", 0.6877, 0.7424, 0.9154], ["O", 0.4663, 0.5078, 0.9653], ["O", 0.0739, 0.0287, 0.9652], ["O", 0.4197, 0.4123, 0.5963], ["Si", 0.0444, 0.2292, 0.8254], ["O", 0.5781, 0.1265, 0.9356], ["O", 0.1766, 0.8116, 0.5995], ["O", 0.0206, 0.3101, 0.7256], ["Si", 0.5653, 0.5741, 0.7203], ["Si", 0.2993, 0.4058, 0.6158], ["P", 0.7576, 0.0545, 0.7005], ["Si", 0.7675, 0.5414, 0.6267], ["O", 0.6483, 0.2702, 0.5983], ["O", 0.5776, 0.1227, 0.886], ["O", 0.4769, 0.9707, 0.7552], ["O", 0.7597, 0.4874, 0.7663], ["O", 0.7986, 0.858, 0.7663], ["O", 0.9307, 0.8823, 0.8114], ["O", 0.3884, 0.5208, 0.8115], ["Si", 0.7812, 0.8451, 0.7983], ["O", 0.8842, 0.1275, 0.7604], ["O", 0.9444, 0.4245, 0.9647], ["O", 0.6181, 0.3756, 0.8874], ["O", 0.4412, 0.6118, 0.7237], ["O", 0.6653, 0.347, 0.6811], ["O", 0.8821, 0.7016, 0.6361], ["Si", 0.1628, 0.6704, 0.7899], ["O", 0.3509, 0.2456, 0.9654], ["O", 0.9986, 0.5839, 0.7809], ["O", 0.8183, 0.1375, 0.595], ["O", 0.1203, 0.7645, 0.9642], ["P", 0.5256, 0.1314, 0.608], ["P", 0.7329, 0.8628, 0.9327], ["Si", 0.0742, 0.3976, 0.6973], ["O", 0.3954, 0.2928, 0.6752], ["O", 0.3841, 0.9597, 0.8483], ["P", 0.34, 0.3713, 0.9553], ["O", 0.1621, 0.3816, 0.8364], ["O", 0.683, 0.8651, 0.5964], ["O", 0.1769, 0.3564, 0.6816], ["P", 0.1824, 0.6795, 0.6069], ["O", 0.0146, 0.1007, 0.8464], ["O", 0.6644, 0.1341, 0.7898], ["P", 0.9891, 0.7322, 0.9476], ["Si", 0.7421, 0.1002, 0.8136], ["O", 0.8316, 0.4461, 0.6391], ["O", 0.7493, 0.5542, 0.5952], ["O", 0.0773, 0.8516, 0.6803], ["P", 0.9009, 0.5056, 0.7565], ["O", 0.1667, 0.3784, 0.5979], ["O", 0.8937, 0.109, 0.6875], ["O", 0.5207, 0.9418, 0.9675], ["O", 0.2375, 0.2756, 0.6368], ["O", 0.2357, 0.9227, 0.74], ["P", 0.3269, 0.8646, 0.744], ["Si", 0.5604, 0.4064, 0.6717], ["Si", 0.2892, 0.9447, 0.8226], ["O", 0.7185, 0.7004, 0.727], ["O", 0.1618, 0.1135, 0.9137], ["Si", 0.5878, 0.396, 0.7652], ["O", 0.3381, 0.3721, 0.9246], ["O", 0.0451, 0.5509, 0.5983], ["O", 0.9024, 0.2284, 0.8175], ["O", 0.3898, 0.1345, 0.6029]]}, "structure_after_r2scan": {"lattice_angstrom": [[9.567, 5.524, 0.0], [-9.567, 5.524, 0.0], [0.0, 0.0, 49.91]], "sites_fractional": [["Ga", 0.0058, 0.5026, 0.5619], ["Ga", 0.1666, 0.8329, 0.562], ["Ga", 0.9943, 0.0001, 0.565], ["Ga", 0.1681, 0.337, 0.5633], ["Ga", 0.3323, 0.6659, 0.5583], ["Ga", 0.3441, 0.1681, 0.5663], ["Ga", 0.4936, 0.4914, 0.5638], ["Ga", 0.6672, 0.8327, 0.56], ["Ga", 0.5008, 0.9963, 0.5581], ["Ga", 0.6697, 0.3319, 0.5625], ["Ga", 0.8248, 0.654, 0.5642], ["Ga", 0.8323, 0.1662, 0.5587], ["N", 0.1655, 0.6687, 0.5472], ["N", 0.3313, 0.9997, 0.5494], ["N", 0.1702, 0.1643, 0.5534], ["N", 0.3339, 0.4997, 0.5482], ["N", 0.5015, 0.8309, 0.5475], ["N", 0.5027, 0.3305, 0.5499], ["N", 0.662, 0.661, 0.5505], ["N", 0.8359, 0.9991, 0.5476], ["N", 0.667, 0.1665, 0.5472], ["N", 0.8365, 0.4959, 0.5494], ["N", 0.9938, 0.8301, 0.5526], ["N", 0.0014, 0.3344, 0.5492], ["Ga", 0.1659, 0.6669, 0.5092], ["Ga", 0.3322, 0.0006, 0.5103], ["Ga", 0.1677, 0.1661, 0.512], ["Ga", 0.3338, 0.4995, 0.5099], ["Ga", 0.5005, 0.833, 0.509], ["Ga", 0.5, 0.3325, 0.5109], ["Ga", 0.6654, 0.6648, 0.5109], ["Ga", 0.8343, 0.9999, 0.5094], ["Ga", 0.6671, 0.1678, 0.5092], ["Ga", 0.8338, 0.4991, 0.5105], ["Ga", 0.9982, 0.8328, 0.5116], ["Ga", 0.0011, 0.3346, 0.5102], ["N", 0.0, 0.5, 0.4973], ["N", 0.1667, 0.8333, 0.4973], ["N", 0.0, 0.0, 0.4973], ["N", 0.1667, 0.3333, 0.4973], ["N", 0.3333, 0.6667, 0.4973], ["N", 0.3333, 0.1667, 0.4973], ["N", 0.5, 0.5, 0.4973], ["N", 0.6667, 0.8333, 0.4973], ["N", 0.5, 0.0, 0.4973], ["N", 0.6667, 0.3333, 0.4973], ["N", 0.8333, 0.6667, 0.4973], ["N", 0.8333, 0.1667, 0.4973], ["Ga", 0.0, 0.5, 0.4581], ["Ga", 0.1667, 0.8333, 0.4581], ["Ga", 0.0, 0.0, 0.4581], ["Ga", 0.1667, 0.3333, 0.4581], ["Ga", 0.3333, 0.6667, 0.4581], ["Ga", 0.3333, 0.1667, 0.4581], ["Ga", 0.5, 0.5, 0.4581], ["Ga", 0.6667, 0.8333, 0.4581], ["Ga", 0.5, 0.0, 0.4581], ["Ga", 0.6667, 0.3333, 0.4581], ["Ga", 0.8333, 0.6667, 0.4581], ["Ga", 0.8333, 0.1667, 0.4581], ["N", 0.1667, 0.6667, 0.4453], ["N", 0.3333, 1.0, 0.4453], ["N", 0.1667, 0.1667, 0.4453], ["N", 0.3333, 0.5, 0.4453], ["N", 0.5, 0.8333, 0.4453], ["N", 0.5, 0.3333, 0.4453], ["N", 0.6667, 0.6667, 0.4453], ["N", 0.8333, 1.0, 0.4453], ["N", 0.6667, 0.1667, 0.4453], ["N", 0.8333, 0.5, 0.4453], ["N", 0.0, 0.8333, 0.4453], ["N", 1.0, 0.3333, 0.4453], ["Ga", 0.1667, 0.6667, 0.4061], ["Ga", 0.3333, 1.0, 0.4061], ["Ga", 0.1667, 0.1667, 0.4061], ["Ga", 0.3333, 0.5, 0.4061], ["Ga", 0.5, 0.8333, 0.4061], ["Ga", 0.5, 0.3333, 0.4061], ["Ga", 0.6667, 0.6667, 0.4061], ["Ga", 0.8333, 1.0, 0.4061], ["Ga", 0.6667, 0.1667, 0.4061], ["Ga", 0.8333, 0.5, 0.4061], ["Ga", 0.0, 0.8333, 0.4061], ["Ga", 1.0, 0.3333, 0.4061], ["N", 0.0, 0.5, 0.3932], ["N", 0.1667, 0.8333, 0.3932], ["N", 0.0, 0.0, 0.3932], ["N", 0.1667, 0.3333, 0.3932], ["N", 0.3333, 0.6667, 0.3932], ["N", 0.3333, 0.1667, 0.3932], ["N", 0.5, 0.5, 0.3932], ["N", 0.6667, 0.8333, 0.3932], ["N", 0.5, 0.0, 0.3932], ["N", 0.6667, 0.3333, 0.3932], ["N", 0.8333, 0.6667, 0.3932], ["N", 0.8333, 0.1667, 0.3932], ["Ga", 0.0, 0.5, 0.354], ["Ga", 0.1667, 0.8333, 0.354], ["Ga", 0.0, 0.0, 0.354], ["Ga", 0.1667, 0.3333, 0.354], ["Ga", 0.3333, 0.6667, 0.354], ["Ga", 0.3333, 0.1667, 0.354], ["Ga", 0.5, 0.5, 0.354], ["Ga", 0.6667, 0.8333, 0.354], ["Ga", 0.5, 0.0, 0.354], ["Ga", 0.6667, 0.3333, 0.354], ["Ga", 0.8333, 0.6667, 0.354], ["Ga", 0.8333, 0.1667, 0.354], ["N", 0.1667, 0.6667, 0.3412], ["N", 0.3333, 1.0, 0.3412], ["N", 0.1667, 0.1667, 0.3412], ["N", 0.3333, 0.5, 0.3412], ["N", 0.5, 0.8333, 0.3412], ["N", 0.5, 0.3333, 0.3412], ["N", 0.6667, 0.6667, 0.3412], ["N", 0.8333, 1.0, 0.3412], ["N", 0.6667, 0.1667, 0.3412], ["N", 0.8333, 0.5, 0.3412], ["N", 0.0, 0.8333, 0.3412], ["N", 1.0, 0.3333, 0.3412], ["H", 0.3333, 1.0, 0.3208], ["H", 0.1667, 0.1667, 0.3208], ["H", 0.3333, 0.5, 0.3208], ["H", 0.5, 0.8333, 0.3208], ["H", 0.6667, 0.6667, 0.3208], ["H", 0.6667, 0.1667, 0.3208], ["H", 0.8333, 0.5, 0.3208], ["H", 0.0, 0.8333, 0.3208], ["H", 1.0, 0.3333, 0.3208], ["Ga", 0.9926, 0.4918, 0.9981], ["Ga", 0.1593, 0.8285, 0.9992], ["Ga", 0.0041, 0.0035, 0.9992], ["Ga", 0.1644, 0.3328, 0.0014], ["Ga", 0.3346, 0.6663, 0.0065], ["Ga", 0.3327, 0.1746, 0.9998], ["Ga", 0.5019, 0.5026, 0.0009], ["Ga", 0.6707, 0.8354, 0.9988], ["Ga", 0.4993, 0.9984, 0.0013], ["Ga", 0.6699, 0.3439, 0.999], ["Ga", 0.8352, 0.6701, 0.0013], ["Ga", 0.8265, 0.1657, 0.9983], ["N", 0.1639, 0.6624, 0.0119], ["N", 0.3294, 1.0, 0.0103], ["N", 0.1668, 0.1688, 0.0139], ["N", 0.3329, 0.4998, 0.0145], ["N", 0.5031, 0.8319, 0.0141], ["N", 0.5021, 0.3364, 0.0133], ["N", 0.6671, 0.6686, 0.0126], ["N", 0.8351, 0.0031, 0.0118], ["N", 0.6636, 0.1712, 0.0124], ["N", 0.838, 0.5059, 0.0138], ["N", 0.0022, 0.8379, 0.0137], ["N", 0.9958, 0.3285, 0.0123], ["Ga", 0.1639, 0.6655, 0.0521], ["Ga", 0.3322, 0.0003, 0.0512], ["Ga", 0.1663, 0.1664, 0.0522], ["Ga", 0.3333, 0.4985, 0.0532], ["Ga", 0.5023, 0.8341, 0.0531], ["Ga", 0.501, 0.3336, 0.0519], ["Ga", 0.6669, 0.6671, 0.0519], ["Ga", 0.8344, 0.0011, 0.0512], ["Ga", 0.6673, 0.1686, 0.0515], ["Ga", 0.8339, 0.5007, 0.0521], ["Ga", 0.0002, 0.8345, 0.0521], ["Ga", 0.9988, 0.3323, 0.0515], ["N", 0.0, 0.5, 0.0649], ["N", 0.1667, 0.8333, 0.0649], ["N", 0.0, 0.0, 0.0649], ["N", 0.1667, 0.3333, 0.0649], ["N", 0.3333, 0.6667, 0.0649], ["N", 0.3333, 0.1667, 0.0649], ["N", 0.5, 0.5, 0.0649], ["N", 0.6667, 0.8333, 0.0649], ["N", 0.5, 0.0, 0.0649], ["N", 0.6667, 0.3333, 0.0649], ["N", 0.8333, 0.6667, 0.0649], ["N", 0.8333, 0.1667, 0.0649], ["Ga", 0.0, 0.5, 0.1041], ["Ga", 0.1667, 0.8333, 0.1041], ["Ga", 0.0, 0.0, 0.1041], ["Ga", 0.1667, 0.3333, 0.1041], ["Ga", 0.3333, 0.6667, 0.1041], ["Ga", 0.3333, 0.1667, 0.1041], ["Ga", 0.5, 0.5, 0.1041], ["Ga", 0.6667, 0.8333, 0.1041], ["Ga", 0.5, 0.0, 0.1041], ["Ga", 0.6667, 0.3333, 0.1041], ["Ga", 0.8333, 0.6667, 0.1041], ["Ga", 0.8333, 0.1667, 0.1041], ["N", 0.1667, 0.6667, 0.1169], ["N", 0.3333, 1.0, 0.1169], ["N", 0.1667, 0.1667, 0.1169], ["N", 0.3333, 0.5, 0.1169], ["N", 0.5, 0.8333, 0.1169], ["N", 0.5, 0.3333, 0.1169], ["N", 0.6667, 0.6667, 0.1169], ["N", 0.8333, 1.0, 0.1169], ["N", 0.6667, 0.1667, 0.1169], ["N", 0.8333, 0.5, 0.1169], ["N", 0.0, 0.8333, 0.1169], ["N", 1.0, 0.3333, 0.1169], ["Ga", 0.1667, 0.6667, 0.1561], ["Ga", 0.3333, 1.0, 0.1561], ["Ga", 0.1667, 0.1667, 0.1561], ["Ga", 0.3333, 0.5, 0.1561], ["Ga", 0.5, 0.8333, 0.1561], ["Ga", 0.5, 0.3333, 0.1561], ["Ga", 0.6667, 0.6667, 0.1561], ["Ga", 0.8333, 1.0, 0.1561], ["Ga", 0.6667, 0.1667, 0.1561], ["Ga", 0.8333, 0.5, 0.1561], ["Ga", 0.0, 0.8333, 0.1561], ["Ga", 1.0, 0.3333, 0.1561], ["N", 0.0, 0.5, 0.1689], ["N", 0.1667, 0.8333, 0.1689], ["N", 0.0, 0.0, 0.1689], ["N", 0.1667, 0.3333, 0.1689], ["N", 0.3333, 0.6667, 0.1689], ["N", 0.3333, 0.1667, 0.1689], ["N", 0.5, 0.5, 0.1689], ["N", 0.6667, 0.8333, 0.1689], ["N", 0.5, 0.0, 0.1689], ["N", 0.6667, 0.3333, 0.1689], ["N", 0.8333, 0.6667, 0.1689], ["N", 0.8333, 0.1667, 0.1689], ["Ga", 0.0, 0.5, 0.2081], ["Ga", 0.1667, 0.8333, 0.2081], ["Ga", 0.0, 0.0, 0.2081], ["Ga", 0.1667, 0.3333, 0.2081], ["Ga", 0.3333, 0.6667, 0.2081], ["Ga", 0.3333, 0.1667, 0.2081], ["Ga", 0.5, 0.5, 0.2081], ["Ga", 0.6667, 0.8333, 0.2081], ["Ga", 0.5, 0.0, 0.2081], ["Ga", 0.6667, 0.3333, 0.2081], ["Ga", 0.8333, 0.6667, 0.2081], ["Ga", 0.8333, 0.1667, 0.2081], ["N", 0.1667, 0.6667, 0.221], ["N", 0.3333, 1.0, 0.221], ["N", 0.1667, 0.1667, 0.221], ["N", 0.3333, 0.5, 0.221], ["N", 0.5, 0.8333, 0.221], ["N", 0.5, 0.3333, 0.221], ["N", 0.6667, 0.6667, 0.221], ["N", 0.8333, 1.0, 0.221], ["N", 0.6667, 0.1667, 0.221], ["N", 0.8333, 0.5, 0.221], ["N", 0.0, 0.8333, 0.221], ["N", 1.0, 0.3333, 0.221], ["H", 0.3333, 1.0, 0.2414], ["H", 0.1667, 0.1667, 0.2414], ["H", 0.3333, 0.5, 0.2414], ["H", 0.5, 0.8333, 0.2414], ["H", 0.6667, 0.6667, 0.2414], ["H", 0.6667, 0.1667, 0.2414], ["H", 0.8333, 0.5, 0.2414], ["H", 0.0, 0.8333, 0.2414], ["H", 1.0, 0.3333, 0.2414], ["O", 0.877, 0.9778, 0.9265], ["Si", 0.5889, 0.2402, 0.908], ["O", 0.5663, 0.1126, 0.638], ["O", 0.0215, 0.8477, 0.9264], ["O", 0.7592, 0.1754, 0.7213], ["O", 0.7662, 0.1264, 0.9627], ["O", 0.302, 0.6357, 0.8473], ["O", 0.3818, 0.0461, 0.7981], ["O", 0.1823, 0.5596, 0.7112], ["O", 0.9704, 0.9523, 0.723], ["O", 0.8648, 0.72, 0.9656], ["O", 0.3155, 0.6914, 0.5942], ["Si", 0.2392, 0.2683, 0.6702], ["O", 0.9478, 0.4045, 0.682], ["O", 0.5321, 0.4552, 0.7408], ["O", 0.7022, 0.8385, 0.963], ["O", 0.8675, 0.8608, 0.676], ["Si", 0.0523, 0.0214, 0.824], ["O", 0.6436, 0.9502, 0.9261], ["Si", 0.505, 0.3475, 0.863], ["Si", 0.5093, 0.1008, 0.7773], ["O", 0.518, 0.0057, 0.5946], ["O", 0.6601, 0.0958, 0.8411], ["Si", 0.6135, 0.9978, 0.6484], ["O", 0.4222, 0.193, 0.9165], ["O", 0.0962, 0.1541, 0.8031], ["O", 0.1989, 0.3589, 0.965], ["Si", 0.5317, 0.1004, 0.855], ["Si", 0.3462, 0.6664, 0.7085], ["Si", 0.0317, 0.0007, 0.9328], ["O", 0.7189, 0.9337, 0.7198], ["Si", 0.8136, 0.8722, 0.7353], ["Si", 0.8226, 0.4311, 0.945], ["O", 0.177, 0.9952, 0.8321], ["O", 0.921, 0.5934, 0.9319], ["P", 0.8849, 0.2387, 0.7433], ["O", 0.2158, 0.6805, 0.6374], ["O", 0.5113, 0.2297, 0.8442], ["O", 0.5308, 0.4232, 0.7938], ["O", 0.5467, 0.4847, 0.8449], ["O", 0.7243, 0.9511, 0.809], ["Si", 0.0196, 0.9643, 0.6916], ["O", 0.6161, 0.4825, 0.6425], ["O", 0.8768, 0.6076, 0.6822], ["O", 0.1375, 0.1166, 0.6823], ["O", 0.192, 0.7895, 0.8105], ["O", 0.9433, 0.0049, 0.6024], ["O", 0.1825, 0.5484, 0.8014], ["P", 0.8061, 0.0066, 0.6073], ["O", 0.5823, 0.5469, 0.6904], ["O", 0.3814, 0.6804, 0.6773], ["O", 0.9373, 0.5577, 0.7296], ["P", 0.6255, 0.0422, 0.9479], ["O", 0.8634, 0.3478, 0.7599], ["O", 0.6366, 0.0215, 0.6811], ["Si", 0.3104, 0.232, 0.9059], ["Si", 0.5347, 0.5342, 0.8152], ["O", 0.7569, 0.3383, 0.9189], ["O", 0.372, 0.5593, 0.6327], ["Si", 0.9254, 0.7541, 0.6673], ["O", 0.6947, 0.4082, 0.9647], ["O", 0.4934, 0.8459, 0.6397], ["O", 0.3435, 0.2836, 0.875], ["Si", 0.368, 0.6889, 0.6459], ["O", 0.2671, 0.7344, 0.7634], ["Si", 0.8364, 0.4521, 0.6725], ["O", 0.7627, 0.0165, 0.6369], ["P", 0.2616, 0.5317, 0.8263], ["O", 0.3715, 0.8173, 0.7189], ["O", 0.6569, 0.6882, 0.8071], ["O", 0.5327, 0.2376, 0.7614], ["O", 0.6695, 0.7369, 0.9157], ["O", 0.4631, 0.503, 0.9648], ["O", 0.0595, 0.0288, 0.9643], ["O", 0.4217, 0.4153, 0.5966], ["Si", 0.0385, 0.2246, 0.8252], ["O", 0.5703, 0.1278, 0.936], ["O", 0.1753, 0.8126, 0.5994], ["O", 0.0188, 0.3198, 0.7266], ["Si", 0.5711, 0.5853, 0.7208], ["Si", 0.3026, 0.4107, 0.6163], ["P", 0.7613, 0.0612, 0.7012], ["Si", 0.769, 0.5499, 0.6274], ["O", 0.6514, 0.2736, 0.5984], ["O", 0.5694, 0.1205, 0.8862], ["O", 0.4701, 0.974, 0.756], ["O", 0.7558, 0.4919, 0.7674], ["O", 0.8054, 0.8659, 0.7674], ["O", 0.9195, 0.8776, 0.8139], ["O", 0.383, 0.524, 0.8118], ["Si", 0.7756, 0.8455, 0.799], ["O", 0.8828, 0.1318, 0.7605], ["O", 0.9388, 0.4244, 0.9642], ["O", 0.6069, 0.3739, 0.8879], ["O", 0.4494, 0.6264, 0.724], ["O", 0.6702, 0.3587, 0.6819], ["O", 0.8814, 0.7119, 0.6362], ["Si", 0.1615, 0.6717, 0.7889], ["O", 0.3439, 0.2402, 0.9651], ["O", 0.998, 0.5906, 0.7795], ["O", 0.8199, 0.1401, 0.5951], ["O", 0.1113, 0.7631, 0.9639], ["P", 0.5289, 0.135, 0.6082], ["P", 0.7204, 0.8602, 0.9323], ["Si", 0.077, 0.4081, 0.6985], ["O", 0.3996, 0.3051, 0.6765], ["O", 0.3854, 0.9597, 0.8469], ["P", 0.3353, 0.3673, 0.9549], ["O", 0.1566, 0.3781, 0.8353], ["O", 0.6849, 0.8684, 0.5965], ["O", 0.1791, 0.3665, 0.6825], ["P", 0.1839, 0.6821, 0.6069], ["O", 0.0088, 0.1006, 0.8473], ["O", 0.655, 0.1349, 0.7906], ["P", 0.9806, 0.7308, 0.9473], ["Si", 0.7368, 0.101, 0.8136], ["O", 0.835, 0.4567, 0.6397], ["O", 0.7517, 0.5597, 0.5956], ["O", 0.0802, 0.8631, 0.6798], ["P", 0.8934, 0.5056, 0.7565], ["O", 0.1699, 0.3805, 0.5981], ["O", 0.897, 0.1188, 0.6879], ["O", 0.5102, 0.9412, 0.9673], ["O", 0.2415, 0.2844, 0.638], ["O", 0.2272, 0.9183, 0.7402], ["P", 0.3236, 0.8663, 0.744], ["Si", 0.5647, 0.4172, 0.6726], ["Si", 0.2853, 0.9469, 0.8223], ["O", 0.7247, 0.7092, 0.7279], ["O", 0.1498, 0.1117, 0.913], ["Si", 0.5839, 0.4002, 0.7655], ["O", 0.332, 0.3682, 0.9243], ["O", 0.0474, 0.5522, 0.5984], ["O", 0.8989, 0.2258, 0.8164], ["O", 0.393, 0.1378, 0.6031]]}, "definitions": "The barrier for holes is the channel's valence edge less the insulator's, and that for electrons is the insulator's conduction edge less the channel's. By our own rule, the glass's valence edge passes over one filled level for every 20 anions, which in oxides usually puts it 0.2 to 0.7 eV under the highest, and with nitrogen can put it further. Its conduction edge passes over up to as many empty levels that are spread over fewer than ten atoms.", "run_times": ["r²SCAN and HSE06 on the channel's crystal (4 atoms): 11 s on 16 vCPUs (Intel Xeon).", "melt, quench and vibrations of the glass with PET-MAD, 6 runs (107 atoms): 1,689 to 2,292 s each on 4 vCPUs (AMD EPYC).", "r²SCAN relaxation of the glass in the DFT code, 6 runs (107 atoms): 137 to 376 s each on 16 vCPUs (AMD EPYC).", "levels of the glass in the DFT code, once with HSE06 and twice with dielectric-dependent PBE0, 6 runs (107 atoms): 205 to 397 s each on 16 vCPUs (AMD EPYC, Intel Xeon).", "melt and quench of the insulator on the channel with PET-MAD, 10 runs (303 atoms): 661 to 2,036 s each on 16 vCPUs (AMD EPYC, Intel Xeon).", "r²SCAN relaxation of the stack in the DFT code, 10 runs (393 atoms): 378 to 1,848 s each on 16 vCPUs (AMD EPYC, Intel Xeon)."]}